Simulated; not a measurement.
{"material": "amorphous Nb₀.₅Y₀.₅O₁.₇₁N₀.₁₉ on AlGaAs₂", "family": "amorphous insulators on silicon, germanium and other cubic channels", "design": {"channel": "AlGaAs2", "host": "Y", "guest": "Nb", "share": 0.5, "nitrogen": 0.1}, "what": "one periodic stack of amorphous Nb₀.₅Y₀.₅O₁.₇₁N₀.₁₉ and AlGaAs₂(001), with two interfaces", "formula": "Al24Ga24Nb22Y22As40N10O85", "method": "A stack is periodic, with two abrupt interfaces on AlGaAs₂(001), and has no native oxide, interlayer, hydrogen or fixed charge. Both of the channel's faces end in Al and Ga. The insulator has just enough extra anions to take the electrons of the faces' cut bonds. The channel is an unstrained, ordered cell of eight atoms, and not a random alloy. The insulator was melted and quenched between the faces by the learned potential PET-MAD, with every mass set to 25 u, under restraints that keep the channel whole, its back bonds free of anions, the anions apart and the film unpolarised. Then r²SCAN relaxed it for up to about eight steps at one k-point, with the channel's inner planes held, and lined up the two sides by the potentials at their atoms. The insulator's edges are medians over 6 cells of the glass alone, which PET-MAD quenched and r²SCAN relaxed. They are from PBE0 with 1/ε∞ of exact exchange, in one snapshot of PET-MAD's zero-point and 300 K vibrations. The channel's edges are HSE06's at r²SCAN's lattice, with the valence edge raised as spin–orbit coupling raises r²SCAN's. The code is our DFT code, but for the channel's lattice and spin–orbit shift and the glass's ε∞, which are VASP's.", "check_against_measurements": {"summary": "This method failed its check, against internal photoemission from one group on 12 channels and photoemission from seven groups on silicon. Between channels, a change in the insulator's conduction edge over the channel's valence edge was 0.68 eV off (root mean square), where 0.5 was allowed and predicting no change gives 0.70. A change of insulator was 0.69 eV off for electrons, against 0.64, and 0.87 for holes, against 0.92. Without silica, both were about twice as far off as predicting no change. Against internal photoemission, the conduction edges of insulators other than silica lay 0.5 eV too low on silicon, on average, and 0.5 eV too high on germanium. Barriers for holes were 0.7 eV too high on average, and Al₂O₃'s and HfO₂'s on silicon 0.9 to 2.3 eV too high. Nine of the alloy channels weren't compared, SiGe among them. The channel's gap, which the barrier for electrons subtracts, is unchecked, as are the density, the permittivity and the bonds.", "properties": {}}, "caveats": ["The potential feels no long-range field, and it sets where the ions near the interface end up, and so the interface's dipole. Melting eight pairs again in r²SCAN moved their mean barriers by up to 0.7 eV, and the standard errors leave that out.", "A stack has a gap if r²SCAN gives it over 0.3 eV at its one k-point. The others are averaged in, and the mean is unsound if they are the majority.", "By our own rule, a cell is partly crystallised if its cations' strongest Bragg peak is over half a perfect crystal's. Glassy ones have 0.15 to 0.4 of it, and some lie between.", "The hybrid's gaps of these glasses can miss those of real films by about 2 eV either way. Silica's is 9.9 eV against a measured 8.9 (Afanas'ev and Stesmans, 2000)."], "this_stack": {"electron_barrier_ev": 0.16, "hole_barrier_ev": 2.708, "r2scan_gap_at_one_k_point_ev": 1.427}, "mean_of_all_stacks": {"electron_barrier_ev": 0.143, "hole_barrier_ev": 2.723, "percent_with_a_gap": 100.0}, "partly_crystallised": false, "strongest_bragg_peak_of_the_cations": 0.23, "mean_atom_of_the_channel_faces": {"bonds_to_insulator_anions": 2.062, "bonds_to_insulator_cations": 0.125, "bonds_along_the_face": 0.0, "share_with_under_four_bonds": 0.125}, "largest_force_left_ev_angstrom": 0.147, "quench_ps": 13.8, "structure_from_learned_potential": {"lattice_angstrom": [[11.347, 0.0, 0.0], [0.0, 11.347, 0.0], [0.0, 0.0, 31.821]], "sites_fractional": [["Al", 0.9705, 0.9801, 0.4518], ["Ga", 0.2813, 0.2752, 0.4284], ["Al", 0.021, 0.5202, 0.4571], ["Ga", 0.2626, 0.7341, 0.442], ["Al", 0.4799, 0.9404, 0.466], ["Ga", 0.7736, 0.2579, 0.4407], ["Al", 0.4692, 0.4824, 0.445], ["Ga", 0.7608, 0.7775, 0.442], ["As", 0.119, 0.3861, 0.4015], ["As", 0.39, 0.1088, 0.4046], ["As", 0.1264, 0.8776, 0.4076], ["As", 0.3796, 0.6164, 0.3947], ["As", 0.6265, 0.3782, 0.405], ["As", 0.8852, 0.1189, 0.3982], ["As", 0.6151, 0.8862, 0.4013], ["As", 0.8847, 0.6283, 0.4063], ["Al", 0.0033, 0.2523, 0.3559], ["Ga", 0.2499, 0.0016, 0.3591], ["Al", 0.004, 0.7526, 0.3593], ["Ga", 0.2475, 0.4983, 0.354], ["Al", 0.5022, 0.2465, 0.3583], ["Ga", 0.7469, 0.9997, 0.3564], ["Al", 0.5047, 0.7535, 0.356], ["Ga", 0.7549, 0.5062, 0.3596], ["As", 0.1246, 0.125, 0.312], ["As", 0.3754, 0.375, 0.312], ["As", 0.1246, 0.625, 0.312], ["As", 0.3754, 0.875, 0.312], ["As", 0.6246, 0.125, 0.312], ["As", 0.8754, 0.375, 0.312], ["As", 0.6246, 0.625, 0.312], ["As", 0.8754, 0.875, 0.312], ["Al", 0.0, 0.0, 0.2675], ["Ga", 0.25, 0.25, 0.2675], ["Al", 0.0, 0.5, 0.2675], ["Ga", 0.25, 0.75, 0.2675], ["Al", 0.5, 0.0, 0.2675], ["Ga", 0.75, 0.25, 0.2675], ["Al", 0.5, 0.5, 0.2675], ["Ga", 0.75, 0.75, 0.2675], ["As", 0.1246, 0.375, 0.2229], ["As", 0.3754, 0.125, 0.2229], ["As", 0.1246, 0.875, 0.2229], ["As", 0.3754, 0.625, 0.2229], ["As", 0.6246, 0.375, 0.2229], ["As", 0.8754, 0.125, 0.2229], ["As", 0.6246, 0.875, 0.2229], ["As", 0.8754, 0.625, 0.2229], ["Al", 0.0, 0.25, 0.1783], ["Ga", 0.25, 0.0, 0.1783], ["Al", 0.0, 0.75, 0.1783], ["Ga", 0.25, 0.5, 0.1783], ["Al", 0.5, 0.25, 0.1783], ["Ga", 0.75, 0.0, 0.1783], ["Al", 0.5, 0.75, 0.1783], ["Ga", 0.75, 0.5, 0.1783], ["As", 0.1246, 0.125, 0.1337], ["As", 0.3754, 0.375, 0.1337], ["As", 0.1246, 0.625, 0.1337], ["As", 0.3754, 0.875, 0.1337], ["As", 0.6246, 0.125, 0.1337], ["As", 0.8754, 0.375, 0.1337], ["As", 0.6246, 0.625, 0.1337], ["As", 0.8754, 0.875, 0.1337], ["Al", 0.9987, 0.0037, 0.0893], ["Ga", 0.2474, 0.2504, 0.0869], ["Al", 0.0004, 0.5047, 0.0854], ["Ga", 0.2516, 0.7423, 0.0887], ["Al", 0.497, 0.0025, 0.0906], ["Ga", 0.7422, 0.2612, 0.0901], ["Al", 0.505, 0.4972, 0.088], ["Ga", 0.7474, 0.7511, 0.089], ["As", 0.1246, 0.3739, 0.0383], ["As", 0.3821, 0.1268, 0.0442], ["As", 0.1218, 0.8718, 0.0471], ["As", 0.376, 0.6137, 0.0441], ["As", 0.6118, 0.3625, 0.0405], ["As", 0.8787, 0.1457, 0.0473], ["As", 0.6152, 0.8743, 0.0455], ["As", 0.8652, 0.6325, 0.0404], ["Al", 0.9668, 0.2863, 0.9932], ["Ga", 0.2754, 0.9747, 0.0085], ["Al", 0.9763, 0.7834, 0.9997], ["Ga", 0.2945, 0.4465, 0.9957], ["Al", 0.4893, 0.2088, 0.9821], ["Ga", 0.7161, 0.0427, 0.0179], ["Al", 0.4653, 0.7676, 0.0008], ["Ga", 0.7465, 0.4828, 0.0001], ["O", 0.6295, 0.8777, 0.9048], ["Nb", 0.4965, 0.599, 0.6071], ["O", 0.8082, 0.7043, 0.8974], ["O", 0.138, 0.8131, 0.5289], ["N", 0.7271, 0.1249, 0.5907], ["O", 0.8929, 0.4758, 0.7492], ["Nb", 0.442, 0.8745, 0.607], ["Y", 0.213, 0.4061, 0.6557], ["N", 0.6082, 0.1378, 0.7426], ["O", 0.6912, 0.5306, 0.9425], ["O", 0.1798, 0.6209, 0.6643], ["O", 0.9726, 0.7778, 0.8102], ["O", 0.9119, 0.3592, 0.4611], ["O", 0.162, 0.8567, 0.6967], ["Y", 0.874, 0.5204, 0.9166], ["O", 0.2588, 0.0472, 0.8697], ["Nb", 0.5231, 0.7204, 0.5055], ["Y", 0.1331, 0.7889, 0.771], ["O", 0.6368, 0.128, 0.9777], ["O", 0.062, 0.5502, 0.8883], ["O", 0.2958, 0.8255, 0.8058], ["Nb", 0.9856, 0.0645, 0.769], ["Y", 0.7538, 0.0047, 0.5226], ["O", 0.8196, 0.0575, 0.9006], ["N", 0.9992, 0.1782, 0.9532], ["O", 0.9059, 0.3885, 0.868], ["N", 0.495, 0.7382, 0.569], ["O", 0.5348, 0.6511, 0.8783], ["O", 0.7768, 0.1218, 0.6751], ["O", 0.6709, 0.6963, 0.4817], ["O", 0.5247, 0.006, 0.5798], ["N", 0.0423, 0.9386, 0.9011], ["O", 0.4213, 0.5456, 0.795], ["O", 0.45, 0.3805, 0.8758], ["Nb", 0.1653, 0.6445, 0.9236], ["O", 0.3725, 0.5269, 0.6391], ["Nb", 0.6404, 0.9946, 0.7829], ["O", 0.2192, 0.1232, 0.5537], ["O", 0.6475, 0.6777, 0.7967], ["O", 0.5036, 0.9302, 0.8037], ["Y", 0.613, 0.2977, 0.5926], ["O", 0.4797, 0.6788, 0.726], ["Nb", 0.1232, 0.2657, 0.5735], ["O", 0.5584, 0.1947, 0.6483], ["Y", 0.8329, 0.211, 0.844], ["O", 0.4544, 0.1287, 0.9341], ["O", 0.421, 0.7391, 0.6497], ["O", 0.0206, 0.8495, 0.627], ["Nb", 0.6551, 0.057, 0.6372], ["O", 0.213, 0.0333, 0.9572], ["O", 0.9078, 0.6587, 0.6476], ["O", 0.6249, 0.6052, 0.6416], ["O", 0.1394, 0.994, 0.7717], ["O", 0.6738, 0.8915, 0.7358], ["Y", 0.7999, 0.5068, 0.6781], ["O", 0.6588, 0.3768, 0.7103], ["O", 0.5962, 0.9102, 0.5019], ["Nb", 0.0696, 0.4059, 0.8481], ["Nb", 0.2046, 0.9426, 0.9094], ["Nb", 0.348, 0.6292, 0.6937], ["O", 0.481, 0.5553, 0.4938], ["O", 0.2494, 0.6383, 0.7424], ["Nb", 0.7294, 0.2267, 0.7221], ["O", 0.547, 0.6948, 0.9621], ["O", 0.4554, 0.2331, 0.5536], ["Y", 0.61, 0.7769, 0.6856], ["Y", 0.6221, 0.0735, 0.9093], ["O", 0.9439, 0.0616, 0.8265], ["Nb", 0.5534, 0.2851, 0.8426], ["Nb", 0.1331, 0.6507, 0.5315], ["Y", 0.0926, 0.9602, 0.5706], ["O", 0.2751, 0.5797, 0.5445], ["N", 0.3027, 0.9424, 0.5928], ["O", 0.7359, 0.8717, 0.6341], ["Nb", 0.063, 0.7371, 0.6726], ["N", 0.2787, 0.5521, 0.946], ["Y", 0.4684, 0.7316, 0.8154], ["O", 0.3693, 0.4657, 0.7114], ["Nb", 0.2914, 0.4707, 0.7708], ["Y", 0.8891, 0.8711, 0.8589], ["Y", 0.3284, 0.2301, 0.9011], ["Y", 0.3253, 0.0178, 0.8026], ["Nb", 0.9687, 0.2439, 0.4998], ["O", 0.9909, 0.7144, 0.724], ["N", 0.4019, 0.3441, 0.9658], ["O", 0.7769, 0.3961, 0.6144], ["O", 0.2756, 0.2308, 0.6746], ["Y", 0.8908, 0.2307, 0.6269], ["O", 0.0472, 0.694, 0.9613], ["O", 0.2605, 0.3447, 0.5892], ["O", 0.9954, 0.5377, 0.512], ["O", 0.8489, 0.898, 0.4693], ["N", 0.4031, 0.7937, 0.4723], ["Y", 0.8151, 0.7631, 0.7643], ["O", 0.0539, 0.634, 0.5822], ["O", 0.7531, 0.9033, 0.8126], ["Nb", 0.9456, 0.0337, 0.94], ["O", 0.0503, 0.1324, 0.6062], ["O", 0.6657, 0.2637, 0.8855], ["O", 0.0497, 0.1699, 0.7256], ["O", 0.0461, 0.3749, 0.6162], ["O", 0.3641, 0.8643, 0.9811], ["O", 0.3715, 0.3704, 0.4631], ["O", 0.9094, 0.9483, 0.7437], ["O", 0.7245, 0.6426, 0.7173], ["O", 0.5195, 0.4647, 0.5737], ["O", 0.2453, 0.7768, 0.9003], ["O", 0.0025, 0.0732, 0.4959], ["Y", 0.4809, 0.497, 0.9307], ["O", 0.8817, 0.4067, 0.9743], ["O", 0.6253, 0.3669, 0.7998], ["Nb", 0.9895, 0.3506, 0.7411], ["O", 0.1482, 0.6259, 0.4663], ["O", 0.9027, 0.9099, 0.9804], ["Y", 0.9135, 0.5077, 0.5749], ["O", 0.8898, 0.9112, 0.5637], ["N", 0.1228, 0.3021, 0.5134], ["O", 0.1694, 0.4997, 0.812], ["O", 0.3483, 0.0778, 0.737], ["O", 0.4359, 0.1672, 0.8412], ["O", 0.7799, 0.1812, 0.4928], ["Y", 0.1974, 0.064, 0.6989], ["Nb", 0.6439, 0.7197, 0.9137], ["Nb", 0.3814, 0.0824, 0.5529], ["O", 0.0251, 0.3053, 0.8017], ["O", 0.9294, 0.2829, 0.5557], ["O", 0.3937, 0.0364, 0.4988], ["O", 0.3444, 0.3191, 0.7729], ["O", 0.6667, 0.1205, 0.8263], ["O", 0.8965, 0.3254, 0.6895], ["Nb", 0.8587, 0.7917, 0.6049], ["O", 0.1611, 0.3131, 0.8788], ["O", 0.5235, 0.9439, 0.6567], ["Y", 0.432, 0.2343, 0.7141], ["Y", 0.3608, 0.4118, 0.5321], ["Y", 0.6043, 0.5311, 0.7595], ["O", 0.1343, 0.4142, 0.7256], ["O", 0.8031, 0.6721, 0.5723], ["O", 0.8464, 0.2107, 0.766]]}, "structure_after_r2scan": {"lattice_angstrom": [[11.347, 0.0, 0.0], [0.0, 11.347, 0.0], [0.0, 0.0, 31.821]], "sites_fractional": [["Al", 0.9689, 0.9779, 0.4502], ["Ga", 0.2767, 0.2723, 0.4321], ["Al", 0.0154, 0.5139, 0.4558], ["Ga", 0.262, 0.7375, 0.4427], ["Al", 0.4842, 0.9368, 0.4648], ["Ga", 0.7703, 0.256, 0.4405], ["Al", 0.4674, 0.4821, 0.4456], ["Ga", 0.7603, 0.7726, 0.4408], ["As", 0.1205, 0.3842, 0.4017], ["As", 0.3869, 0.11, 0.4054], ["As", 0.1267, 0.878, 0.4071], ["As", 0.3774, 0.6164, 0.3956], ["As", 0.6249, 0.3782, 0.4054], ["As", 0.8822, 0.1186, 0.3978], ["As", 0.6161, 0.8836, 0.4008], ["As", 0.8837, 0.6258, 0.4054], ["Al", 0.003, 0.2515, 0.3561], ["Ga", 0.2499, 0.0023, 0.3587], ["Al", 0.0041, 0.7517, 0.3591], ["Ga", 0.2474, 0.4977, 0.3542], ["Al", 0.5005, 0.2464, 0.3586], ["Ga", 0.7462, 0.9986, 0.3558], ["Al", 0.5031, 0.7518, 0.356], ["Ga", 0.754, 0.5049, 0.3591], ["As", 0.1246, 0.125, 0.312], ["As", 0.3754, 0.375, 0.312], ["As", 0.1246, 0.625, 0.312], ["As", 0.3754, 0.875, 0.312], ["As", 0.6246, 0.125, 0.312], ["As", 0.8754, 0.375, 0.312], ["As", 0.6246, 0.625, 0.312], ["As", 0.8754, 0.875, 0.312], ["Al", 0.0, 0.0, 0.2675], ["Ga", 0.25, 0.25, 0.2675], ["Al", 0.0, 0.5, 0.2675], ["Ga", 0.25, 0.75, 0.2675], ["Al", 0.5, 0.0, 0.2675], ["Ga", 0.75, 0.25, 0.2675], ["Al", 0.5, 0.5, 0.2675], ["Ga", 0.75, 0.75, 0.2675], ["As", 0.1246, 0.375, 0.2229], ["As", 0.3754, 0.125, 0.2229], ["As", 0.1246, 0.875, 0.2229], ["As", 0.3754, 0.625, 0.2229], ["As", 0.6246, 0.375, 0.2229], ["As", 0.8754, 0.125, 0.2229], ["As", 0.6246, 0.875, 0.2229], ["As", 0.8754, 0.625, 0.2229], ["Al", 0.0, 0.25, 0.1783], ["Ga", 0.25, 0.0, 0.1783], ["Al", 0.0, 0.75, 0.1783], ["Ga", 0.25, 0.5, 0.1783], ["Al", 0.5, 0.25, 0.1783], ["Ga", 0.75, 0.0, 0.1783], ["Al", 0.5, 0.75, 0.1783], ["Ga", 0.75, 0.5, 0.1783], ["As", 0.1246, 0.125, 0.1337], ["As", 0.3754, 0.375, 0.1337], ["As", 0.1246, 0.625, 0.1337], ["As", 0.3754, 0.875, 0.1337], ["As", 0.6246, 0.125, 0.1337], ["As", 0.8754, 0.375, 0.1337], ["As", 0.6246, 0.625, 0.1337], ["As", 0.8754, 0.875, 0.1337], ["Al", 0.9996, 0.0032, 0.0902], ["Ga", 0.2465, 0.2503, 0.087], ["Al", 0.0018, 0.5025, 0.085], ["Ga", 0.2557, 0.7388, 0.0907], ["Al", 0.497, 0.001, 0.09], ["Ga", 0.7448, 0.2596, 0.0897], ["Al", 0.5044, 0.4992, 0.0871], ["Ga", 0.7453, 0.7509, 0.0886], ["As", 0.1237, 0.37, 0.0368], ["As", 0.3779, 0.1241, 0.0438], ["As", 0.1221, 0.8638, 0.0515], ["As", 0.3728, 0.6168, 0.0426], ["As", 0.6135, 0.3626, 0.0403], ["As", 0.8854, 0.1447, 0.0465], ["As", 0.6099, 0.87, 0.0428], ["As", 0.8671, 0.6328, 0.0405], ["Al", 0.9658, 0.283, 0.9893], ["Ga", 0.2608, 0.9736, 0.0109], ["Al", 0.9876, 0.7782, 0.0008], ["Ga", 0.2955, 0.4425, 0.9952], ["Al", 0.4935, 0.2082, 0.9841], ["Ga", 0.7206, 0.0395, 0.0213], ["Al", 0.4511, 0.7718, 0.9957], ["Ga", 0.7497, 0.4848, 0.0003], ["O", 0.6327, 0.8722, 0.9104], ["Nb", 0.5096, 0.592, 0.6075], ["O", 0.8129, 0.6993, 0.898], ["O", 0.1488, 0.8135, 0.5243], ["N", 0.7366, 0.1125, 0.5906], ["O", 0.9036, 0.4687, 0.7509], ["Nb", 0.4487, 0.8679, 0.6059], ["Y", 0.2229, 0.3972, 0.6543], ["N", 0.6229, 0.1318, 0.7441], ["O", 0.6936, 0.5352, 0.9434], ["O", 0.1896, 0.617, 0.6632], ["O", 0.9816, 0.7685, 0.8108], ["O", 0.9103, 0.3568, 0.4606], ["O", 0.1748, 0.8508, 0.6979], ["Y", 0.8768, 0.5143, 0.9148], ["O", 0.2848, 0.0361, 0.8763], ["Nb", 0.5284, 0.72, 0.5049], ["Y", 0.1418, 0.7848, 0.7714], ["O", 0.6415, 0.1297, 0.9827], ["O", 0.0656, 0.5441, 0.8885], ["O", 0.3069, 0.8213, 0.8052], ["Nb", 0.9941, 0.0608, 0.7693], ["Y", 0.7616, 0.9958, 0.5216], ["O", 0.841, 0.0303, 0.9036], ["N", 0.9928, 0.1864, 0.9453], ["O", 0.9171, 0.3797, 0.8679], ["N", 0.5013, 0.7285, 0.5687], ["O", 0.5437, 0.6493, 0.8772], ["O", 0.7908, 0.1157, 0.6755], ["O", 0.6743, 0.6883, 0.4806], ["O", 0.5294, 0.9955, 0.577], ["N", 0.0666, 0.9249, 0.8985], ["O", 0.4272, 0.5424, 0.794], ["O", 0.4783, 0.3689, 0.8785], ["Nb", 0.1716, 0.6391, 0.9229], ["O", 0.3813, 0.5207, 0.6377], ["Nb", 0.6532, 0.9881, 0.7848], ["O", 0.2235, 0.1146, 0.552], ["O", 0.6572, 0.6719, 0.7968], ["O", 0.5158, 0.9278, 0.8065], ["Y", 0.6222, 0.2862, 0.5917], ["O", 0.4882, 0.6733, 0.7254], ["Nb", 0.1268, 0.2577, 0.5705], ["O", 0.5733, 0.1862, 0.6481], ["Y", 0.8561, 0.1909, 0.8564], ["O", 0.4646, 0.1247, 0.9359], ["O", 0.4326, 0.733, 0.6493], ["O", 0.0295, 0.8457, 0.6287], ["Nb", 0.6706, 0.048, 0.6383], ["O", 0.1689, 0.0184, 0.9628], ["O", 0.9217, 0.646, 0.6478], ["O", 0.635, 0.5968, 0.6434], ["O", 0.1497, 0.9901, 0.7722], ["O", 0.6801, 0.885, 0.7376], ["Y", 0.8079, 0.5012, 0.678], ["O", 0.6678, 0.3698, 0.7114], ["O", 0.6013, 0.9011, 0.5006], ["Nb", 0.0804, 0.4007, 0.8479], ["Nb", 0.2238, 0.9286, 0.9143], ["Nb", 0.3566, 0.6233, 0.6928], ["O", 0.4795, 0.5553, 0.4944], ["O", 0.2575, 0.6342, 0.7413], ["Nb", 0.7422, 0.2212, 0.7226], ["O", 0.5356, 0.6891, 0.9608], ["O", 0.4606, 0.2273, 0.5547], ["Y", 0.6217, 0.7707, 0.6854], ["Y", 0.6399, 0.0664, 0.9173], ["O", 0.9589, 0.0523, 0.827], ["Nb", 0.5775, 0.2699, 0.8433], ["Nb", 0.1279, 0.6522, 0.5277], ["Y", 0.1018, 0.9508, 0.5706], ["O", 0.2589, 0.5692, 0.5448], ["N", 0.3078, 0.9376, 0.5942], ["O", 0.7535, 0.8619, 0.635], ["Nb", 0.0729, 0.7343, 0.6731], ["N", 0.2827, 0.5436, 0.9449], ["Y", 0.4779, 0.7272, 0.8149], ["O", 0.3778, 0.4613, 0.7106], ["Nb", 0.2967, 0.4675, 0.77], ["Y", 0.9017, 0.8632, 0.8612], ["Y", 0.3468, 0.2288, 0.8994], ["Y", 0.3349, 0.0122, 0.8051], ["Nb", 0.9634, 0.2392, 0.4994], ["O", 0.9991, 0.7128, 0.7242], ["N", 0.4056, 0.3405, 0.9665], ["O", 0.7833, 0.3878, 0.6147], ["O", 0.2889, 0.2243, 0.6753], ["Y", 0.9009, 0.2273, 0.6273], ["O", 0.0613, 0.6904, 0.963], ["O", 0.2649, 0.335, 0.5876], ["O", 0.9949, 0.5313, 0.511], ["O", 0.8495, 0.8927, 0.4676], ["N", 0.4055, 0.7923, 0.4723], ["Y", 0.8247, 0.7562, 0.7656], ["O", 0.0306, 0.6589, 0.576], ["O", 0.765, 0.898, 0.8144], ["Nb", 0.9824, 0.0261, 0.942], ["O", 0.054, 0.1272, 0.6034], ["O", 0.6864, 0.2481, 0.8896], ["O", 0.0618, 0.1637, 0.7253], ["O", 0.0534, 0.372, 0.6144], ["O", 0.3455, 0.8697, 0.9748], ["O", 0.3712, 0.3699, 0.4646], ["O", 0.9173, 0.9441, 0.7446], ["O", 0.7353, 0.6363, 0.7181], ["O", 0.5299, 0.4577, 0.5738], ["O", 0.2594, 0.7649, 0.8992], ["O", 0.9936, 0.0684, 0.4956], ["Y", 0.4851, 0.4931, 0.9315], ["O", 0.8813, 0.4071, 0.9736], ["O", 0.6312, 0.3654, 0.8014], ["Nb", 0.9999, 0.3447, 0.7418], ["O", 0.1419, 0.6271, 0.4647], ["O", 0.9232, 0.9089, 0.9814], ["Y", 0.9173, 0.5013, 0.5746], ["O", 0.8984, 0.8952, 0.562], ["N", 0.1224, 0.2888, 0.5105], ["O", 0.1767, 0.4981, 0.8118], ["O", 0.3613, 0.0727, 0.7395], ["O", 0.4489, 0.1654, 0.8392], ["O", 0.7754, 0.179, 0.4931], ["Y", 0.2108, 0.0568, 0.7014], ["Nb", 0.6477, 0.7131, 0.9151], ["Nb", 0.3877, 0.0776, 0.5527], ["O", 0.0413, 0.2991, 0.8016], ["O", 0.9308, 0.2798, 0.5555], ["O", 0.404, 0.0345, 0.4986], ["O", 0.3498, 0.3165, 0.772], ["O", 0.6861, 0.1196, 0.8271], ["O", 0.9074, 0.3221, 0.6895], ["Nb", 0.871, 0.7763, 0.6032], ["O", 0.1758, 0.309, 0.8778], ["O", 0.538, 0.9358, 0.6548], ["Y", 0.4426, 0.2296, 0.716], ["Y", 0.3667, 0.4128, 0.5332], ["Y", 0.6118, 0.5257, 0.7596], ["O", 0.144, 0.4096, 0.7249], ["O", 0.795, 0.658, 0.5754], ["O", 0.8622, 0.2046, 0.7648]]}, "definitions": "The barrier for holes is the channel's valence edge less the insulator's, and that for electrons is the insulator's conduction edge less the channel's. By our own rule, the glass's valence edge passes over one filled level for every 20 anions, which in oxides usually puts it 0.2 to 0.7 eV under the highest, and with nitrogen can put it further. Its conduction edge passes over up to as many empty levels that are spread over fewer than ten atoms.", "run_times": ["r²SCAN and HSE06 on the channel's crystal in our DFT code (8 atoms): 41 s on 16 vCPUs (AMD EPYC).", "melt, quench and vibrations of the glass with PET-MAD, 6 runs (99 atoms): 1,656 to 3,267 s each on 4 vCPUs (AMD EPYC).", "r²SCAN relaxation of the glass in our DFT code, 6 runs (99 atoms): 288 to 817 s each on 16 vCPUs (AMD EPYC, Intel Xeon).", "levels of the glass in our DFT code, once with HSE06 and twice with dielectric-dependent PBE0, 6 runs (99 atoms): 209 to 540 s each on 16 vCPUs (AMD EPYC, Intel Xeon).", "melt and quench of the insulator on the channel with PET-MAD, 10 runs (227 atoms): 966 to 1,343 s each on 16 vCPUs (AMD EPYC).", "r²SCAN relaxation of the stack in our DFT code, 10 runs (227 atoms): 185 to 435 s each on 16 vCPUs (AMD EPYC, Intel Xeon)."]}